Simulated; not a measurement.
{"series": "A free film of tetragonal (P4₂/nmc) Hf0.5Zr0.5O2 with (110) faces, at its crystal's own lattice, with 2 × (O replaced by 2 F) on each face of the cell", "what_changes": "the thickness", "about": "These values are gathered from the members' own records, and the series may have further members that aren't given here. A pair of members is compared in the methods that have both. The methods disagree on it if two put it in opposite orders, each by more than any stated margin, and it's otherwise too close to tell if one is within that margin. Signs are counted likewise. A percentage is null where the mean size is within the margin. Agreement between methods doesn't show that they're right.", "quantities": [{"quantity": "the mean surface energy of its two faces, against free HF and H2O at 0 K, in J/m²", "methods_and_checks": ["Single points, in VASP unless another code is named, on r²SCAN+rVV10 structures that the learned potential PET-MAD searched, at 0 K with static nuclei. One-shot HSE06 is HSE06's energy and levels on r²SCAN+rVV10's orbitals, without self-consistency. It hasn't been checked against measurements. A search with twice the effort, from another seed, found a lower form, by over 0.02 J/m², in 3 of 34 films with an ending or moved ions that keep their phase. The largest gain was 0.09 J/m², or 8% of their mean surface energy. The records give the forms so found, but a film with no such start may have missed as much."], "members": [{"member": "2 layers", "note": "It has left its phase, as it was cut."}, {"member": "4 layers", "note": "It has left its phase, as it was cut, and its middle fits the monoclinic (P2₁/c) crystal."}, {"member": "6 layers", "note": "A film that we count as having left this phase is 0.22 J/m² lower in r²SCAN+rVV10. Any faces with which it leaves its phase are passed over, so its faces needn't be those that it has at other thicknesses. The bare film that its change counts from is only metastable, 0.64 J/m² over one that has left the phase, in r²SCAN+rVV10.", "r²SCAN+rVV10": -1.367, "r²SCAN": -1.516, "PBEsol": -1.253, "LDA": -1.408, "one-shot HSE06": -1.362, "HSE06": -1.364}, {"member": "8 layers", "note": "A film that we count as having left this phase is 0.27 J/m² lower in r²SCAN+rVV10. Any faces with which it leaves its phase are passed over, so its faces needn't be those that it has at other thicknesses. The bare film that its change counts from is only metastable, 0.56 J/m² over one that has left the phase, in r²SCAN+rVV10.", "r²SCAN+rVV10": -1.376, "r²SCAN": -1.527, "PBEsol": -1.263, "LDA": -1.418, "one-shot HSE06": -1.375, "HSE06": -1.377}], "agreement": {"margin": 0.02, "all methods": {"on_each_member's_sign": {"agree": 2, "disagree": 0}, "on_each_pair's_order": {"agree": 0, "disagree": 0, "too_close_to_tell": 1}}, "r²SCAN against r²SCAN+rVV10": {"on_each_member's_sign": {"agree": 2, "disagree": 0}, "on_each_pair's_order": {"agree": 0, "disagree": 0, "too_close_to_tell": 1}, "mean_difference": -0.15, "mean_absolute_difference_as_percent_of_the_mean_size": 10.9, "mean_absolute_difference_in_changes_between_members_as_percent_of_their_mean_size": null}, "PBEsol against r²SCAN+rVV10": {"on_each_member's_sign": {"agree": 2, "disagree": 0}, "on_each_pair's_order": {"agree": 0, "disagree": 0, "too_close_to_tell": 1}, "mean_difference": 0.114, "mean_absolute_difference_as_percent_of_the_mean_size": 8.3, "mean_absolute_difference_in_changes_between_members_as_percent_of_their_mean_size": null}, "LDA against r²SCAN+rVV10": {"on_each_member's_sign": {"agree": 2, "disagree": 0}, "on_each_pair's_order": {"agree": 0, "disagree": 0, "too_close_to_tell": 1}, "mean_difference": -0.0415, "mean_absolute_difference_as_percent_of_the_mean_size": 3.0, "mean_absolute_difference_in_changes_between_members_as_percent_of_their_mean_size": null}, "one-shot HSE06 against r²SCAN+rVV10": {"on_each_member's_sign": {"agree": 2, "disagree": 0}, "on_each_pair's_order": {"agree": 0, "disagree": 0, "too_close_to_tell": 1}, "mean_difference": 0.003, "mean_absolute_difference_as_percent_of_the_mean_size": 0.2, "mean_absolute_difference_in_changes_between_members_as_percent_of_their_mean_size": null}, "HSE06 against r²SCAN+rVV10": {"on_each_member's_sign": {"agree": 2, "disagree": 0}, "on_each_pair's_order": {"agree": 0, "disagree": 0, "too_close_to_tell": 1}, "mean_difference": 0.001, "mean_absolute_difference_as_percent_of_the_mean_size": 0.1, "mean_absolute_difference_in_changes_between_members_as_percent_of_their_mean_size": null}}}, {"quantity": "the film's energy over the compound's usual crystal, against free HF and H2O at 0 K, in meV per cation", "methods_and_checks": ["Single points, in VASP unless another code is named, on r²SCAN+rVV10 structures that the learned potential PET-MAD searched, at 0 K with static nuclei. One-shot HSE06 is HSE06's energy and levels on r²SCAN+rVV10's orbitals, without self-consistency. It hasn't been checked against measurements. A search with twice the effort, from another seed, found a lower form, by over 0.02 J/m², in 3 of 34 films with an ending or moved ions that keep their phase. The largest gain was 0.09 J/m², or 8% of their mean surface energy. The records give the forms so found, but a film with no such start may have missed as much."], "members": [{"member": "2 layers", "note": "It has left its phase, as it was cut.", "r²SCAN+rVV10": -1137.6, "r²SCAN": -1231.9, "PBEsol": -1034.0, "LDA": -1190.6, "one-shot HSE06": -1114.1, "HSE06": -1117.1}, {"member": "4 layers", "note": "It has left its phase, as it was cut, and its middle fits the monoclinic (P2₁/c) crystal.", "r²SCAN+rVV10": -534.0, "r²SCAN": -583.6, "PBEsol": -492.7, "LDA": -587.4, "one-shot HSE06": -533.6, "HSE06": -535.4}, {"member": "6 layers", "note": "A film that we count as having left this phase is 0.22 J/m² lower in r²SCAN+rVV10. Any faces with which it leaves its phase are passed over, so its faces needn't be those that it has at other thicknesses. The bare film that its change counts from is only metastable, 0.64 J/m² over one that has left the phase, in r²SCAN+rVV10.", "r²SCAN+rVV10": -278.0, "r²SCAN": -299.4, "PBEsol": -235.2, "LDA": -299.3, "one-shot HSE06": -245.7, "HSE06": -247.2}, {"member": "8 layers", "note": "A film that we count as having left this phase is 0.27 J/m² lower in r²SCAN+rVV10. Any faces with which it leaves its phase are passed over, so its faces needn't be those that it has at other thicknesses. The bare film that its change counts from is only metastable, 0.56 J/m² over one that has left the phase, in r²SCAN+rVV10.", "r²SCAN+rVV10": -186.7, "r²SCAN": -198.3, "PBEsol": -151.9, "LDA": -205.6, "one-shot HSE06": -155.4, "HSE06": -156.8}], "agreement": {"margin": 3.0, "all methods": {"on_each_member's_sign": {"agree": 4, "disagree": 0}, "on_each_pair's_order": {"agree": 6, "disagree": 0}}, "r²SCAN against r²SCAN+rVV10": {"on_each_member's_sign": {"agree": 4, "disagree": 0}, "on_each_pair's_order": {"agree": 6, "disagree": 0}, "mean_difference": -44.2, "mean_absolute_difference_as_percent_of_the_mean_size": 8.3, "mean_absolute_difference_in_changes_between_members_as_percent_of_their_mean_size": 8.9}, "PBEsol against r²SCAN+rVV10": {"on_each_member's_sign": {"agree": 4, "disagree": 0}, "on_each_pair's_order": {"agree": 6, "disagree": 0}, "mean_difference": 55.6, "mean_absolute_difference_as_percent_of_the_mean_size": 10.4, "mean_absolute_difference_in_changes_between_members_as_percent_of_their_mean_size": 6.7}, "LDA against r²SCAN+rVV10": {"on_each_member's_sign": {"agree": 4, "disagree": 0}, "on_each_pair's_order": {"agree": 6, "disagree": 0}, "mean_difference": -36.6, "mean_absolute_difference_as_percent_of_the_mean_size": 6.9, "mean_absolute_difference_in_changes_between_members_as_percent_of_their_mean_size": 4.3}, "one-shot HSE06 against r²SCAN+rVV10": {"on_each_member's_sign": {"agree": 4, "disagree": 0}, "on_each_pair's_order": {"agree": 6, "disagree": 0}, "mean_difference": 21.9, "mean_absolute_difference_as_percent_of_the_mean_size": 4.1, "mean_absolute_difference_in_changes_between_members_as_percent_of_their_mean_size": 3.3}, "HSE06 against r²SCAN+rVV10": {"on_each_member's_sign": {"agree": 4, "disagree": 0}, "on_each_pair's_order": {"agree": 6, "disagree": 0}, "mean_difference": 20.0, "mean_absolute_difference_as_percent_of_the_mean_size": 3.9, "mean_absolute_difference_in_changes_between_members_as_percent_of_their_mean_size": 3.4}}}, {"quantity": "the film's gap, in eV", "methods_and_checks": ["Single points, in VASP unless another code is named, on r²SCAN+rVV10 structures that the learned potential PET-MAD searched, at 0 K with static nuclei. One-shot HSE06 is HSE06's energy and levels on r²SCAN+rVV10's orbitals, without self-consistency. The crystals' ionisation energies in HSE06, one-shot or self-consistent, against 9 from photoemission on oxides and GaN: 7% off on average (our mark is 10%), and 3 are too large in size; the changes between them are 71% off (mark 50%), and 24 of 27 go the right way. This missed our marks. A search with twice the effort, from another seed, found a lower form, by over 0.02 J/m², in 3 of 34 films with an ending or moved ions that keep their phase. The largest gain was 0.09 J/m², or 8% of their mean surface energy. The records give the forms so found, but a film with no such start may have missed as much. One-shot gaps are wider than self-consistent ones by 10% in TiO2, 32% in CeO2, and within 5% of them in our other compounds that had both."], "members": [{"member": "2 layers", "note": "It has left its phase, as it was cut.", "r²SCAN+rVV10": 4.69, "one-shot HSE06": 5.97, "HSE06": 5.88}, {"member": "4 layers", "note": "It has left its phase, as it was cut, and its middle fits the monoclinic (P2₁/c) crystal.", "r²SCAN+rVV10": 4.46, "one-shot HSE06": 5.68, "HSE06": 5.59}, {"member": "6 layers", "note": "A film that we count as having left this phase is 0.22 J/m² lower in r²SCAN+rVV10. Any faces with which it leaves its phase are passed over, so its faces needn't be those that it has at other thicknesses. The bare film that its change counts from is only metastable, 0.64 J/m² over one that has left the phase, in r²SCAN+rVV10.", "r²SCAN+rVV10": 4.72, "one-shot HSE06": 6.0, "HSE06": 5.91}, {"member": "8 layers", "note": "A film that we count as having left this phase is 0.27 J/m² lower in r²SCAN+rVV10. Any faces with which it leaves its phase are passed over, so its faces needn't be those that it has at other thicknesses. The bare film that its change counts from is only metastable, 0.56 J/m² over one that has left the phase, in r²SCAN+rVV10.", "r²SCAN+rVV10": 4.72, "one-shot HSE06": 6.01, "HSE06": 5.9}], "agreement": {"margin": 0.05, "all methods": {"on_each_member's_sign": {"agree": 4, "disagree": 0}, "on_each_pair's_order": {"agree": 3, "disagree": 0, "too_close_to_tell": 3}}, "one-shot HSE06 against r²SCAN+rVV10": {"on_each_member's_sign": {"agree": 4, "disagree": 0}, "on_each_pair's_order": {"agree": 3, "disagree": 0, "too_close_to_tell": 3}, "mean_difference": 1.27, "mean_absolute_difference_as_percent_of_the_mean_size": 27.3, "mean_absolute_difference_in_changes_between_members_as_percent_of_their_mean_size": 25.9}, "HSE06 against r²SCAN+rVV10": {"on_each_member's_sign": {"agree": 4, "disagree": 0}, "on_each_pair's_order": {"agree": 3, "disagree": 0, "too_close_to_tell": 3}, "mean_difference": 1.17, "mean_absolute_difference_as_percent_of_the_mean_size": 25.2, "mean_absolute_difference_in_changes_between_members_as_percent_of_their_mean_size": 23.5}}}, {"quantity": "the crystal's ionisation energy through the film's faces, as their mean, in eV", "methods_and_checks": ["Single points, in VASP unless another code is named, on r²SCAN+rVV10 structures that the learned potential PET-MAD searched, at 0 K with static nuclei. One-shot HSE06 is HSE06's energy and levels on r²SCAN+rVV10's orbitals, without self-consistency. The crystals' ionisation energies in HSE06, one-shot or self-consistent, against 9 from photoemission on oxides and GaN: 7% off on average (our mark is 10%), and 3 are too large in size; the changes between them are 71% off (mark 50%), and 24 of 27 go the right way. This missed our marks. A search with twice the effort, from another seed, found a lower form, by over 0.02 J/m², in 3 of 34 films with an ending or moved ions that keep their phase. The largest gain was 0.09 J/m², or 8% of their mean surface energy. The records give the forms so found, but a film with no such start may have missed as much. One-shot gaps are wider than self-consistent ones by 10% in TiO2, 32% in CeO2, and within 5% of them in our other compounds that had both."], "members": [{"member": "2 layers", "note": "It has left its phase, as it was cut."}, {"member": "4 layers", "note": "It has left its phase, as it was cut, and its middle fits the monoclinic (P2₁/c) crystal."}, {"member": "6 layers", "note": "A film that we count as having left this phase is 0.22 J/m² lower in r²SCAN+rVV10. Any faces with which it leaves its phase are passed over, so its faces needn't be those that it has at other thicknesses. The bare film that its change counts from is only metastable, 0.64 J/m² over one that has left the phase, in r²SCAN+rVV10.", "r²SCAN+rVV10": 8.32, "one-shot HSE06": 9.03, "HSE06": 9.09}, {"member": "8 layers", "note": "A film that we count as having left this phase is 0.27 J/m² lower in r²SCAN+rVV10. Any faces with which it leaves its phase are passed over, so its faces needn't be those that it has at other thicknesses. The bare film that its change counts from is only metastable, 0.56 J/m² over one that has left the phase, in r²SCAN+rVV10.", "r²SCAN+rVV10": 8.28, "one-shot HSE06": 8.98, "HSE06": 9.04}], "agreement": {"margin": 0.05, "all methods": {"on_each_member's_sign": {"agree": 2, "disagree": 0}, "on_each_pair's_order": {"agree": 0, "disagree": 0, "too_close_to_tell": 1}}, "one-shot HSE06 against r²SCAN+rVV10": {"on_each_member's_sign": {"agree": 2, "disagree": 0}, "on_each_pair's_order": {"agree": 0, "disagree": 0, "too_close_to_tell": 1}, "mean_difference": 0.705, "mean_absolute_difference_as_percent_of_the_mean_size": 8.5, "mean_absolute_difference_in_changes_between_members_as_percent_of_their_mean_size": null}, "HSE06 against r²SCAN+rVV10": {"on_each_member's_sign": {"agree": 2, "disagree": 0}, "on_each_pair's_order": {"agree": 0, "disagree": 0, "too_close_to_tell": 1}, "mean_difference": 0.765, "mean_absolute_difference_as_percent_of_the_mean_size": 9.2, "mean_absolute_difference_in_changes_between_members_as_percent_of_their_mean_size": null}}}, {"quantity": "the energy of the change from the bare film, against free HF and H2O at 0 K, in eV for each (O replaced by 2 F)", "methods_and_checks": ["Single points, in VASP unless another code is named, on r²SCAN+rVV10 structures that the learned potential PET-MAD searched, at 0 K with static nuclei. One-shot HSE06 is HSE06's energy and levels on r²SCAN+rVV10's orbitals, without self-consistency. It hasn't been checked against measurements. A search with twice the effort, from another seed, found a lower form, by over 0.02 J/m², in 3 of 34 films with an ending or moved ions that keep their phase. The largest gain was 0.09 J/m², or 8% of their mean surface energy. The records give the forms so found, but a film with no such start may have missed as much."], "members": [{"member": "2 layers", "note": "It has left its phase, as it was cut.", "r²SCAN+rVV10": -3.898, "r²SCAN": -3.814, "PBEsol": -3.509, "LDA": -3.898, "one-shot HSE06": -3.639, "HSE06": -3.635}, {"member": "4 layers", "note": "It has left its phase, as it was cut, and its middle fits the monoclinic (P2₁/c) crystal.", "r²SCAN+rVV10": -3.226, "r²SCAN": -3.144, "PBEsol": -2.89, "LDA": -3.3, "one-shot HSE06": -2.978, "HSE06": -2.977}, {"member": "6 layers", "note": "A film that we count as having left this phase is 0.22 J/m² lower in r²SCAN+rVV10. Any faces with which it leaves its phase are passed over, so its faces needn't be those that it has at other thicknesses. The bare film that its change counts from is only metastable, 0.64 J/m² over one that has left the phase, in r²SCAN+rVV10.", "r²SCAN+rVV10": -2.913, "r²SCAN": -2.812, "PBEsol": -2.55, "LDA": -2.943, "one-shot HSE06": -2.599, "HSE06": -2.598}, {"member": "8 layers", "note": "A film that we count as having left this phase is 0.27 J/m² lower in r²SCAN+rVV10. Any faces with which it leaves its phase are passed over, so its faces needn't be those that it has at other thicknesses. The bare film that its change counts from is only metastable, 0.56 J/m² over one that has left the phase, in r²SCAN+rVV10.", "r²SCAN+rVV10": -2.813, "r²SCAN": -2.692, "PBEsol": -2.447, "LDA": -2.864, "one-shot HSE06": -2.456, "HSE06": -2.458}], "agreement": {"margin": 0.03, "all methods": {"on_each_member's_sign": {"agree": 4, "disagree": 0}, "on_each_pair's_order": {"agree": 6, "disagree": 0}}, "r²SCAN against r²SCAN+rVV10": {"on_each_member's_sign": {"agree": 4, "disagree": 0}, "on_each_pair's_order": {"agree": 6, "disagree": 0}, "mean_difference": 0.097, "mean_absolute_difference_as_percent_of_the_mean_size": 3.0, "mean_absolute_difference_in_changes_between_members_as_percent_of_their_mean_size": 3.8}, "PBEsol against r²SCAN+rVV10": {"on_each_member's_sign": {"agree": 4, "disagree": 0}, "on_each_pair's_order": {"agree": 6, "disagree": 0}, "mean_difference": 0.364, "mean_absolute_difference_as_percent_of_the_mean_size": 11.3, "mean_absolute_difference_in_changes_between_members_as_percent_of_their_mean_size": 4.5}, "LDA against r²SCAN+rVV10": {"on_each_member's_sign": {"agree": 4, "disagree": 0}, "on_each_pair's_order": {"agree": 6, "disagree": 0}, "mean_difference": -0.0387, "mean_absolute_difference_as_percent_of_the_mean_size": 1.2, "mean_absolute_difference_in_changes_between_members_as_percent_of_their_mean_size": 6.8}, "one-shot HSE06 against r²SCAN+rVV10": {"on_each_member's_sign": {"agree": 4, "disagree": 0}, "on_each_pair's_order": {"agree": 6, "disagree": 0}, "mean_difference": 0.294, "mean_absolute_difference_as_percent_of_the_mean_size": 9.2, "mean_absolute_difference_in_changes_between_members_as_percent_of_their_mean_size": 10.7}, "HSE06 against r²SCAN+rVV10": {"on_each_member's_sign": {"agree": 4, "disagree": 0}, "on_each_pair's_order": {"agree": 6, "disagree": 0}, "mean_difference": 0.296, "mean_absolute_difference_as_percent_of_the_mean_size": 9.2, "mean_absolute_difference_in_changes_between_members_as_percent_of_their_mean_size": 10.4}}}, {"quantity": "the mean surface stress, in N/m", "methods_and_checks": ["Single points, in VASP unless another code is named, on r²SCAN+rVV10 structures that the learned potential PET-MAD searched, at 0 K with static nuclei. One-shot HSE06 is HSE06's energy and levels on r²SCAN+rVV10's orbitals, without self-consistency. It hasn't been checked against measurements. A search with twice the effort, from another seed, found a lower form, by over 0.02 J/m², in 3 of 34 films with an ending or moved ions that keep their phase. The largest gain was 0.09 J/m², or 8% of their mean surface energy. The records give the forms so found, but a film with no such start may have missed as much."], "members": [{"member": "2 layers", "note": "It has left its phase, as it was cut."}, {"member": "4 layers", "note": "It has left its phase, as it was cut, and its middle fits the monoclinic (P2₁/c) crystal."}, {"member": "6 layers", "note": "A film that we count as having left this phase is 0.22 J/m² lower in r²SCAN+rVV10. Any faces with which it leaves its phase are passed over, so its faces needn't be those that it has at other thicknesses. The bare film that its change counts from is only metastable, 0.64 J/m² over one that has left the phase, in r²SCAN+rVV10.", "r²SCAN+rVV10": -0.46}, {"member": "8 layers", "note": "A film that we count as having left this phase is 0.27 J/m² lower in r²SCAN+rVV10. Any faces with which it leaves its phase are passed over, so its faces needn't be those that it has at other thicknesses. The bare film that its change counts from is only metastable, 0.56 J/m² over one that has left the phase, in r²SCAN+rVV10.", "r²SCAN+rVV10": -0.59}]}]}